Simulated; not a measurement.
{"formula": "Cu2GeS3", "space_group": "Cc", "property": "relaxed structure and ground state", "method": {"name": "B3LYP", "program": "dft", "in_general": "The crystal is relaxed with density functional theory in a plane-wave PAW code, using B3LYP, a hybrid functional that was fitted to molecules, with a fifth of exact exchange, with spin. DFT starts from a learned potential's guess (PET-MAD or PET-OMat) where that lies near the starting structure, and from the starting structure too where the guess goes far. A few collinear magnetic orders are tried wherever a moment survives, and the relaxation keeps the starting symmetry unless such an order lowers it. All this is at 0 K, for perfectly ordered crystals, without zero-point energy, spin–orbit coupling, a Hubbard U or long-range dispersion forces. Here r²SCAN relaxes each crystal first and searches its magnetic orders. B3LYP then relaxes it again on a coarser k-mesh, and its energy is corrected to the usual mesh by the change that r²SCAN shows between the two. In HSE06, where we tested it, that leaves an error of about 2 meV per atom in an insulator, and up to 20 in a metal. Where both functionals give a crystal no moments and a gap of over 0.15 eV, and r²SCAN shows that the coarser mesh displaces its structure, that is corrected in the same way."}, "values": {"volume_Å3_per_atom": 19.68, "density_g_per_cm3": 4.16, "formation_energy_eV_per_atom": -0.438, "band_gap_eV": 1.39, "least_direct_gap_eV": 1.39, "magnetic_order": "none"}, "structure": {"cell": {"a": 6.578, "b": 11.52, "c": 6.571, "beta": 108.44}, "sites": [["Cu", "4a", 0, 0.0865, 0], ["Cu", "4a", 0.0116, 0.2492, 0.4977], ["Ge", "4a", 0.0275, 0.4141, 0.0203], ["S", "4a", 0.3911, 0.0791, 0.1408], ["S", "4a", 0.3888, 0.242, 0.6238], ["S", "4a", 0.3829, 0.4162, 0.122]], "relaxed_in": "B3LYP", "starting_structure": "a calculated one from the Materials Project", "before_relaxation": {"space_group": "Cc", "cell": {"a": 6.418, "b": 11.203, "c": 6.44, "beta": 109.07}, "sites": [["Cu", "4a", 0, 0.085, 0], ["Cu", "4a", 0.0053, 0.2519, 0.5002], ["Ge", "4a", 0.0206, 0.4126, 0.0192], ["S", "4a", 0.3801, 0.0823, 0.1335], ["S", "4a", 0.3818, 0.2471, 0.6272], ["S", "4a", 0.3846, 0.4156, 0.1247]]}}, "notes_on_the_results": {"notes": ["Relaxed Cu₂GeS₃: space group Cc, 12 atoms in the primitive cell, 19.68 Å³ per atom, 4.16 g/cm³", "Neighbours: Cu1 has 4 S (2 at 2.34, 1 at 2.36 and 1 at 2.44 Å) [CuS₄ tetrahedron, angles 105 to 115°]. Cu2 has 4 S at 2.33 to 2.43 Å [CuS₄ tetrahedron]. Ge has 4 S (2 at 2.22, 1 at 2.34 and 1 at 2.37 Å) [GeS₄ tetrahedron, angles 106 to 114°]. S1 has 2 Ge at 2.34 and 2.37 Å and 2 Cu at 2.43 and 2.44 Å. S2 has 1 Ge at 2.22 Å and 3 Cu (1 at 2.33, 1 at 2.34 and 1 at 2.36 Å). S3 has 1 Ge at 2.22 Å and 3 Cu (2 at 2.34 and 1 at 2.36 Å). The shortest Cu–Ge distance is 3.66 Å, Cu–Cu 3.72 Å and Ge–Ge 3.84 Å.", "Formation energy: −0.438 eV per atom, from fcc Cu (space group Fm-3m), Ge (space group Fd-3m) and orthorhombic S₈ (space group Fddd).", "Magnetism: no moments. No lower state with moments came from a search in r²SCAN, or from a start with high spins in B3LYP.", "r²SCAN had relaxed the crystal to 18.28 Å³ per atom.", "Band gap (B3LYP): 1.39 eV, direct, at Γ. On this structure r²SCAN's gap is 0.34 eV, and direct."]}, "run_times": {"this_calculation": ["r²SCAN single point, 5 runs (12 atoms): from 10 s (36 k-points, spin-polarised) to 53 s (192 k-points) on 4 vCPUs, summing to 2.4 min.", "r²SCAN relaxation (12 atoms, 100 k-points, 4 steps): 6 s on 16 vCPUs (AMD EPYC).", "B3LYP single point, 3 runs (12 atoms): from 21 s (36 k-points) to 86 s (36 k-points, spin-polarised) on 16 vCPUs (AMD EPYC), summing to 2.2 min.", "B3LYP single point, 2 runs (12 atoms, 36 k-points): 55 s and 86 s (spin-polarised) on 16 vCPUs.", "PBEsol+U single point (12 atoms, 18 k-points, spin-polarised): 16 s on 4 vCPUs (AMD EPYC).", "B3LYP relaxation (12 atoms, 36 k-points, 7 steps): 76 s on 16 vCPUs (AMD EPYC).", "r²SCAN single point with band energies (12 atoms, 96 k-points, bands at 150 k-points): 28 s on 16 vCPUs (AMD EPYC).", "r²SCAN single point with band energies, 2 runs (12 atoms, 96 k-points): 12 s (bands at 10 k-points) and 29 s (bands at 5 k-points) on 4 vCPUs (AMD EPYC).", "B3LYP single point with band energies (12 atoms, 4×4×4 k-mesh, bands at 3 k-points): 1.8 min on 16 vCPUs (Intel Xeon).", "Together these used 2.4 vCPU-hours."]}}